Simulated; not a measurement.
{"step": "CH3OH* → CH3* + OH*", "covered_by": "N(CH3)2*, 4 in the cell, or 3.6 a nm²", "face": "Mo(321)", "about": "Part of a network of reactions for the thermal atomic layer deposition of Mo on itself. The slab was cut from the crystal at rev-vdW-DF2's lattice (a = 3.149 Å), and is 8.2 Å thick, with its lowest 45% of atoms held. It has narrow (110) terraces, between close-packed steps. In rev-vdW-DF2's tests of this slab with Cl, CO and an adatom, a finer k-mesh than the energies' moved an energy of adsorption by up to 0.02 eV (0.9%), a wider cell (where the site was the same) by 0.010 eV (0.5%), and more held layers by 0.007 eV (0.4%), where the percentages are of those energies' mean size.", "method": "Plane-wave PAW DFT in our DFT code. rev-vdW-DF2 made the structures and vibrations, from starts that learned potentials proposed, and r²SCAN+rVV10, optB88-vdW and RPBE are single points on those structures. optB88-vdW is close kin to rev-vdW-DF2, so their agreement shows little. RPBE has no dispersion, so it binds large fragments too weakly, to the slab and to each other. A star marks what is adsorbed. Energies are electronic, with no zero-point energy unless they say so. PET-MAD ran with D3 dispersion. The slab is Mo66, with its lowest 30 atoms held, in a cell of 1.11 nm² by 25 Å, with a dipole correction. Its k-mesh is 2×2 shifted for structures and 3×3 for energies, which are extrapolated from a Gaussian smearing of 0.2 eV. Each energy had a search for lower electronic states. rev-vdW-DF2's also tested for a magnet, and the other methods have spin only where it found one. In a bond or a structure the slab's atoms are marked (s) and the layer's (l), and z is from the slab's highest atom under the layer alone. Atoms count as bonded within 1.22 times the sum of their covalent radii plus 0.1 Å, and hollows of different stacking aren't told apart. Wavenumbers are with the slab held still, so by the reduced mass the stretch of a bond to one of its atoms is too low, by up to about half where that atom is much the lighter. The layer is held still too, so the stretch of a heavy atom's bond to one of its light atoms can be several times too low. The layer's copies are spectators, and whatever the equation names is added to them. Every structure has that same count, which stay whole on the slab but are arranged anew, and its energy is taken against the layer alone, as its own search arranged it, which needn't be the lowest way. What is added can squeeze the spectators into the rest of a small cell, which can cost more than on a wide face at this coverage. Only a metal atom that is added, bare or in a complex, may bond to spectators, and not if one of its ligands is their like. Any other bond to one counts as another species, and so as another step. Whether such a layer would form, or last at a process's temperature, isn't tested here. Each reactant and product is at its lowest found, in a cell of its own with the whole layer.", "the_layer_alone_in_rev-vdW-DF2": {"copies_by_their_bonds": {"N to 2 Mo": 4}}, "search": "The learned potential PET-MAD began 18 scans and 40 guesses with the bonds half made, tried tops in 112 further arrangements of the spectators, and refined the lowest. DFT tried 1 of its lowest paths, and a lower one may exist. Moves between sites, of the spectators too, are taken to be faster than the step.", "known_errors": ["Against 15 barriers of small molecules on Ru, Rh, Ir and NiAl, derived from measurements (three are those of functionals that match molecular beams, one of them RPBE), the mean absolute error was 0.41 eV (46% of the mean size) in rev-vdW-DF2, 0.50 (55%) in r²SCAN+rVV10, 0.35 (39%) in optB88-vdW and 0.16 (18%) in RPBE. On average rev-vdW-DF2 put the 7 from the gas 0.56 eV (77%) too low, the 5 splittings on the surface 0.29 eV (31%) too low and the 3 recombinations 0.28 eV (22%) too high. In rev-vdW-DF2, 29 differences between them of over 0.2 eV (0.87 on average) were 58% off, and 86% had the right sign. So rev-vdW-DF2 missed our pass mark (0.2 eV and 25%, with differences under 50% off and 85% right in sign). RPBE met it. Trends between faces are barely tested. No measured case had a halogen, a precursor or a large ligand, or was on Mo or a silicide.", "That check is of clean faces. Among spectators only two values were checked, water's binding among O on Ru and CO's barrier to burning among O on Rh (with 0.44 of a layer, against the measured 0.5), and the mean absolute error was 0.18 eV (20% of the mean size) in rev-vdW-DF2, 0.33 (37%) in r²SCAN+rVV10, 0.18 (21%) in optB88-vdW and 0.27 (30%) in RPBE. These are too few for a pass.", "A lower arrangement may exist. A fragment that is no step's reactant has seldom had such a start.", "Of 161 random states and tops on covered faces, a search twice as long from another seed found one lower by over 0.1 eV for 29 (18%), by 1.12 eV at most, and only a higher one for 25. It found one for 1 of the 2 that had none.", "In 14 random cases with no spin in the narrower cells, VASP's r²SCAN+rVV10 gave the saddles' heights over their two ends within 0.008 eV of this program's on average (1.0% of their mean size), and 0.04 eV at worst."], "outcome": "The top is a saddle that was converged on DFT's forces, with a negative curvature along its mode. DFT relaxations from its two sides gave the structures before and after it. Those could stop at 0.05 eV/Å, so either may be a shelf and no true minimum.", "top_above_the_reactants_eV": {"covered": {"rev-vdW-DF2": 0.72, "r²SCAN+rVV10": 0.72, "optB88-vdW": 0.71, "RPBE": 0.88, "range": "0.17 eV, 22% of their mean size (0.01 eV without RPBE)"}, "clean": {"rev-vdW-DF2": 0.79, "r²SCAN+rVV10": 0.77, "optB88-vdW": 0.72, "RPBE": 0.74}}, "top_above_the_free_molecule_eV": {"covered": {"rev-vdW-DF2": 0.36, "r²SCAN+rVV10": 0.22, "optB88-vdW": 0.28, "RPBE": 1.55, "range": "1.33 eV, 221% of their mean size (0.14 eV without RPBE)", "signs": "agree"}, "clean": {"rev-vdW-DF2": -0.25, "r²SCAN+rVV10": -0.43, "optB88-vdW": -0.32, "RPBE": 0.29}}, "top_above_the_products_eV": {"covered": {"rev-vdW-DF2": 2.9, "r²SCAN+rVV10": 3.17, "optB88-vdW": 2.78, "RPBE": 2.78, "range": "0.39 eV, 13% of their mean size (0.39 eV without RPBE)"}, "clean": {"rev-vdW-DF2": 3.09, "r²SCAN+rVV10": 3.31, "optB88-vdW": 3.03, "RPBE": 3.0}}, "reaction_energy_eV": {"covered": {"rev-vdW-DF2": -2.18, "r²SCAN+rVV10": -2.45, "optB88-vdW": -2.07, "RPBE": -1.9, "range": "0.55 eV, 26% of their mean size (0.38 eV without RPBE)", "signs": "agree"}, "clean": {"rev-vdW-DF2": -2.3, "r²SCAN+rVV10": -2.55, "optB88-vdW": -2.31, "RPBE": -2.26}}, "rise_of_the_top_from_the_clean_face_eV": {"rev-vdW-DF2": 0.61, "r²SCAN+rVV10": 0.65, "optB88-vdW": 0.61, "RPBE": 1.26, "range": "0.65 eV, 83% of their mean size (0.04 eV without RPBE)", "signs": "agree"}, "rates": {"about": "By transition-state theory, at kT/h over the highest in free energy of the top and the two sides, with no tunnelling, diffusion or count of equivalent paths. Where two fragments meet, a constant is per site, and is to be multiplied by both coverages. The adsorbate's atoms vibrate harmonically on a rigid slab, with imaginary modes and those under 50 cm⁻¹ raised to that, which understates the entropy of what is loosely bound. They leave out the layer's own vibrations and the entropy of its arrangements.", "°C": [200, 300, 400], "forward": {"rev-vdW-DF2_zero_point_change_to_the_top_eV": -0.1, "rev-vdW-DF2_prefactor_over_the_top_at_300_°C_per_s": "7.3e+12", "log10_rate_constant_per_s": {"rev-vdW-DF2": [6.2, 7.4, 8.3], "r²SCAN+rVV10": [6.2, 7.4, 8.3], "optB88-vdW": [6.3, 7.5, 8.4], "RPBE": [4.5, 6.0, 7.1], "range": [1.8, 1.5, 1.3], "range_without_RPBE": [0.1, 0.1, 0.1]}}, "backward": {"rev-vdW-DF2_zero_point_change_to_the_top_eV": 0.04, "rev-vdW-DF2_prefactor_over_the_top_at_300_°C_per_s": "2.1e+13", "log10_rate_constant_per_s": {"rev-vdW-DF2": [-18.1, -12.5, -8.7], "r²SCAN+rVV10": [-21.0, -14.9, -10.7], "optB88-vdW": [-16.8, -11.5, -7.8], "RPBE": [-16.8, -11.5, -7.8], "range": [4.2, 3.4, 2.9], "range_without_RPBE": [4.2, 3.4, 2.9]}}, "from_the_gas": {"about": "Of an ideal gas that is trapped at every collision, and then either leaves or takes this step, on 15 sites a nm². It assumes a free way to where the path begins, which may be a ready hole in the layer, so the real chance may be orders of magnitude lower.", "collisions_per_site_and_s_at_10_Pa": [14000.0, 13000.0, 12000.0], "log10_chance_per_collision_if_the_way_in_is_free": {"rev-vdW-DF2": [-7.4, -6.7, -6.2], "r²SCAN+rVV10": [-6.0, -5.5, -5.2], "optB88-vdW": [-6.7, -6.1, -5.7], "RPBE": [-20.1, -17.2, -15.1], "range": [14.1, 11.7, 9.9], "range_without_RPBE": [1.4, 1.2, 1.0]}}}, "in_rev-vdW-DF2": {"apart": {"CH3OH*": "O to 1 Mo", "CH3*": "C to 3 Mo; H to 1 Mo", "OH*": "O to 2 Mo"}, "along_the_path": {"before": {"eV_against_the_top_on_the_structures_mesh": -0.52, "parting_C1–O5_Å": 1.48, "bonded": "O to 2 Mo"}, "top": {"eV_against_the_top_on_the_structures_mesh": 0.0, "parting_C1–O5_Å": 1.94, "bonded": "O to 2 Mo"}, "after": {"eV_against_the_top_on_the_structures_mesh": -2.91, "parting_C1–O5_Å": 3.29, "bonded": "C to 3 Mo; H to 1 Mo; O to 2 Mo"}}, "at_the_top": {"bonds_to_the_slab_Å": {"O5–Mo(s)": [2.18, 2.18]}, "own_bonds_Å": {"C1–H2": 1.1, "C1–H3": 1.09, "C1–H4": 1.09, "O5–H6": 0.98}, "bader_charge_e": -0.35, "bader_charges_e": {"C1": 0.02, "H2": 0.02, "H3": 0.05, "H4": 0.05, "O5": -1.03, "H6": 0.54}, "work_function_eV": {"the_layer_alone": 3.26, "with_it": 3.0}, "wavenumbers_cm-1": "479i 122 143 160 243 348 371 653 656 788 797 1005 1329 1339 2919 3107 3120 3512", "to_the_nearest_spectators_Å": ["H6–H(l) 2.09", "H3–H(l) 2.57", "O5–N(l) 2.87"], "structure_Å": "C1 0.00 0.00 1.78; H2 0.07 0.12 2.87; H3 0.83 -0.47 1.26; H4 -0.55 0.76 1.23; O5 -1.25 -1.42 1.39; H6 -1.54 -1.74 2.27; Mo(s) -2.82 -1.10 -0.10; Mo(s) -0.71 -2.91 -0.11; H(l) -2.43 -0.07 3.17; H(l) 2.91 0.67 2.25; N(l) 0.15 -3.91 1.63"}}, "notes": ["In RPBE the reactant lies above the free molecule at this structure, so barriers and rates from that state mean little there."], "run_times": ["a search for a fragment's layers with the learned potential PET-MAD (156 atoms): 4,475 s on 16 vCPUs (AMD EPYC).", "anneals by molecular dynamics, and relaxations with a learned potential, and not DFT (102 atoms): 119 s on one shared H100.", "relaxations with a learned potential, and not DFT (102 atoms): 2 s on one shared H100.", "rev-vdW-DF2 relaxation of a slab in our DFT code, 4 runs (102 atoms): 130 to 244 s each on 16 vCPUs (AMD EPYC, Intel Xeon).", "rev-vdW-DF2 single point on a slab in our DFT code, with a search for lower electronic states, 3 runs (102 to 108 atoms): 28 to 1,896 s each on 16 vCPUs (AMD EPYC, Intel Xeon).", "a search for a fragment's poses with the learned potential PET-MAD (72 atoms): 202 s on 16 vCPUs (Intel Xeon).", "a search for a step's saddles with the learned potential PET-MAD, 2 runs (72 to 108 atoms): 1,015 to 3,403 s each on 16 vCPUs (AMD EPYC).", "a search for a fragment's poses among spectators with the learned potential PET-MAD (108 atoms): 658 s on 16 vCPUs (Intel Xeon).", "rev-vdW-DF2 search for a saddle and its ends in our DFT code, with the learned potential PET-MAD choosing the steps (108 atoms): 681 s on 16 vCPUs (Intel Xeon).", "r²SCAN+rVV10 single point on a slab in our DFT code, with a search for lower electronic states, 2 runs (102 to 108 atoms): 173 to 228 s each on 16 vCPUs (AMD EPYC).", "optB88-vdW single point on a slab in our DFT code, with a search for lower electronic states, 2 runs (102 to 108 atoms): 95 to 121 s each on 16 vCPUs (AMD EPYC, Intel Xeon).", "RPBE single point on a slab in our DFT code, with a search for lower electronic states, 2 runs (102 to 108 atoms): 53 to 81 s each on 16 vCPUs (AMD EPYC).", "rev-vdW-DF2 force constants of an adsorbate by finite differences in our DFT code (108 atoms): 1,807 s on 16 vCPUs (Intel Xeon)."]}